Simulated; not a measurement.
{"step": "Mo(NH2)I3* → Mo(HI)(NH)I2*", "face": "β-Mo₂N(001)", "about": "Part of a network of reactions for the thermal atomic layer deposition of Mo2N on itself. The slab was cut from the crystal at rev-vdW-DF2's lattice (a = 4.244, c = 7.987 Å), and is 10.3 Å thick, with its lowest 67% of atoms held and Mo and N outermost. In rev-vdW-DF2 it had the lowest surface energy of 12 endings with the film's own formula, of 8 low-index faces that aren't polar, each in its smallest cell. In rev-vdW-DF2's tests of this slab with Cl, CO and an adatom, a finer k-mesh than the energies' moved an energy of adsorption by up to 0.03 eV (1.3%), a wider cell (where the site was the same) by 0.01 eV (0.4%), and more held layers by 0.01 eV (0.6%), where the percentages are of those energies' mean size. In rev-vdW-DF2 3.5% of the bulk crystal's phonon modes are imaginary, down to 125i cm⁻¹, so it may distort, though this slab didn't. By that functional's static energies this ending would take up more N wherever the film is stable, so a lone fragment here binds to a face that would probably be partly covered. Vibrations are taken on a rigid slab, so by the reduced mass the stretch of a bond to one of its N, other than H's, can be a quarter or more too low. The film is taken to be this form of the crystal, though it may grow in another, or be amorphous.", "method": "Plane-wave PAW DFT in our DFT code. rev-vdW-DF2 made the structures and vibrations, from starts that learned potentials proposed, and r²SCAN+rVV10, optB88-vdW and RPBE are single points on those structures. optB88-vdW is close kin to rev-vdW-DF2, so their agreement shows little, and RPBE has no dispersion, so it binds large fragments too weakly. A star marks what is adsorbed. Each fragment is alone in its cell on a clean face, where a film that grows is crowded and rough. Energies are electronic, with no zero-point energy unless they say so. The slab is Mo72N36, with its lowest 72 atoms held, in a cell of 1.08 nm² by 25 Å, with a dipole correction. Its k-mesh is 2×2 shifted for structures and 3×3 shifted for energies, which are extrapolated from a Gaussian smearing of 0.2 eV. Each energy had a search for lower electronic states. rev-vdW-DF2's also tested for a magnet, and the other methods have spin only where it found one. Reactants and products are each at their lowest found, and apart, from runs that aren't among those timed here.", "search": "The learned potential PET-MAD began 36 scans and 80 guesses with the bonds half made, and refined the lowest.", "known_errors": ["Against 9 binding energies of H, O and small molecules on Ru, Rh and Ir, derived from measurements, the mean absolute error was 0.33 eV (29% of the mean size) in rev-vdW-DF2, 0.49 (43%) in r²SCAN+rVV10, 0.33 (29%) in optB88-vdW and 0.29 (25%) in RPBE. In rev-vdW-DF2, all of them were too strong. RPBE's error is mostly that of NH₃ and two alkanes, which it binds too weakly or not at all. In rev-vdW-DF2, 7 differences between them of over 0.2 eV (0.61 on average) were 25% off, and 100% had the right sign. So rev-vdW-DF2 missed our pass mark (0.2 eV and 25%, with differences under 50% off and 85% right in sign). Trends between faces are barely tested. No measured case had a halogen, a precursor or a large ligand, or was on Mo or a compound.", "In all 26 whole reactions that were checked against tabulated enthalpies (of metal halides, carbonyls and RuO₄), all four methods put the way from the gaseous precursor to the film too far uphill, by a mean 1.6 to 1.9 eV a molecule (47% to 57% of the mean size). Their spread doesn't show this error, and how it's shared among the steps is unknown.", "A random 162 steps were searched again on PET-MAD alone, about three times as hard and from another seed. In rev-vdW-DF2 its top was over 0.1 eV lower (about 14% of a typical barrier) in 24, and that much higher in 11. Only 10 of the lower ones were converged saddles that lead to the products, and those were at most 0.5 eV lower.", "As a test of the program alone, VASP made r²SCAN+rVV10 single points on the same structures for 1099 steps of smaller fragments without spin. Its barriers differed from our DFT code's by a mean 0.004 eV (0.6% of their mean size), and by at most 0.03."], "outcome": "Its barrier is unknown, which doesn't show that the step is slow. The search with the potential found no path from these reactants to these products.", "reaction_energy_eV": {"rev-vdW-DF2": 2.11, "r²SCAN+rVV10": 2.34, "optB88-vdW": 2.13, "RPBE": 1.93, "range": "0.41 eV, 19% of their mean size (0.23 eV without RPBE)", "signs": "agree"}, "doubts": ["Some of these results are doubtful; see the notes after them."], "notes_on_the_results": {"doubts": ["Mo(NH2)I3* had the program's warning on its electronic state: density in vacuum.", "Mo(HI)(NH)I2* had the program's warning on its electronic state: density in vacuum."]}, "run_times": ["a search for a fragment's poses with the learned potential PET-MAD (115 atoms): 821 s on 16 vCPUs (AMD EPYC).", "a search for a step's saddles with the learned potential PET-MAD (115 atoms): 1,691 s on 16 vCPUs (AMD EPYC)."]}